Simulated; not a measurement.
{"material": "amorphous SiO₂/largely crystalline HfO₂ with an oxide layer of 75% Sn and 25% W", "family": "dipole layers between amorphous silica and largely crystalline hafnia", "design": {"dopant": "Sn", "codopant": "W", "share": 25}, "added_cations_1e14_per_cm2": {"Sn": 5.44, "W": 1.81}, "method": "Learned potentials made this structure. NEP89 quenched the two films, and PET-MAD relaxed them, and then, with every mass set to 25 u, melted the middle of the stack at 5000 K, held it at 3200 K for 4.5 ps, cooled it to 1400 K in 9 ps and then to 100 K, and relaxed it. r²SCAN at 500 eV (PAW, Γ point, dipole correction) then relaxed it for up to 12 steps, towards 0.12 eV/Å. Atoms tagged 0 stayed where the potentials put them, and those tagged 2 moved as one body. The undoped stacks' and crystalline oxides' values were calculated beforehand in the DFT code, with the same PAW files. A threshold shift is the vacuum step of a blank, which is the same stack with a layer of HfO₂, less this stack's.", "check_against_measurements": "This method missed its check: for six elements, differences between mean shifts were 0.32 V off, where 0.25 was allowed and predicting no change gives 0.44. That supports a large change's direction, and not its size. The other quantities are unchecked. No measured shift was compared for Sn. No measured shift was compared for W.", "limits": "There is no silicon channel, gate metal or fixed charge, and the layer was put at the interface by hand. The potentials have no explicit long-range electrostatics. PET-MAD's energies favour large dipoles more than r²SCAN's do, so it probably exaggerates differences between layers. The slab's free faces can set its gap. The melt's height is fixed by an assumed volume for each oxide, which the added thickness mostly repeats.", "note": "This is one small glass. Its step scatters from glass to glass by 0.6 to 1.2 V, depending on the layer, so only the mean of many is a prediction. A state's shares are as the DFT code divides it among the atoms, and another division would give other shares.", "zero_of_the_shifts": "The blank only adds HfO₂ to HfO₂, which should shift nothing, yet its vacuum step lies 0.26 ± 0.05 V from that of the stack with no layer, for an unknown cause. So the zero of these shifts is unsure by about that much, and those from the blank were mostly more negative than the measured ones. This layer's mean shift is negative from the blank and positive from the stack with no layer, so the calculation doesn't show which way it moves a threshold.", "threshold_shift_of_all_cells_V": {"mean": -0.111, "standard_error": 0.076, "cells": 116, "mean_from_the_stack_with_no_layer": 0.153}, "r2SCAN": {"vacuum_step_hafnia_less_silica_eV": -0.891, "slab_gap_eV": 2.875, "highest_filled_state_shares": {"Si": 0.0, "O": 0.95, "Hf": 0.05, "Sn": 0.0, "W": 0.0}, "lowest_empty_state_shares": {"Si": 0.02, "O": 0.51, "Hf": 0.03, "Sn": 0.25, "W": 0.2}, "threshold_shift_V": -0.974, "largest_force_left_eV_per_angstrom": 0.091, "dopants": {"Sn": {"effective_coordination_number": 4.98, "oxygen_bond_angstrom": 2.03, "share_of_its_oxygens_on_Si": 0.22, "share_of_its_oxygens_on_Hf": 0.7}, "W": {"effective_coordination_number": 4.93, "oxygen_bond_angstrom": 1.861, "share_of_its_oxygens_on_Si": 0.5, "share_of_its_oxygens_on_Hf": 0.2}}, "Si_O_Si_bridges": 42, "oxygens_on_one_Si": 12, "O_O_bonds": 0}, "structure_from_the_learned_potentials": {"cell_angstrom": [10.5, 10.5, 30.0], "elements": "Si O O O O Si O Si O O O O O O O O Si O O O O Si Si O Si Si Si Si O O O O O O O O O Si O O O Si Si O O O Si O Si Si Si Si O O Si O O O O O O O Si Si O O Si Si O Si O O O O O O O Hf O O O O O O Hf Hf Hf Hf Hf Hf Hf O O Hf Hf Hf Hf Hf Hf Hf Hf Hf Hf O O O O O Hf O O O Hf O O Hf O O O O O O O O O O O O O Hf O O Hf O O O O O Hf O O O O O Sn Sn O W O Sn O O W O O O O Sn O Sn O O Sn O O O O O O O", "tags": "00000110011001011111111110001000100000011011111001110100100101001111111022111212111212111222212111111221221221112122111222122212221122221112211211111111111111111111111111", "positions_angstrom": [[9.438, 1.567, 7.504], [3.667, 6.087, 7.664], [10.252, 8.343, 5.884], [7.912, 2.169, 7.657], [0.241, 3.894, 8.786], [9.703, 9.164, 12.023], [7.403, 3.611, 18.925], [0.986, 3.529, 7.412], [6.335, 0.138, 7.419], [7.06, 5.479, 11.309], [6.296, 10.228, 11.185], [3.45, 8.221, 9.187], [4.907, 9.695, 5.527], [1.028, 2.078, 11.042], [9.073, 8.654, 8.383], [1.28, 4.137, 12.741], [1.882, 5.501, 12.077], [5.393, 3.636, 14.087], [1.307, 5.569, 10.534], [8.98, 6.138, 13.098], [0.178, 9.0, 13.288], [6.372, 6.786, 10.699], [6.678, 2.845, 13.464], [3.497, 5.378, 12.338], [10.399, 5.078, 9.839], [6.342, 1.71, 7.774], [2.511, 9.424, 8.597], [1.383, 8.343, 6.087], [8.96, 3.399, 20.963], [2.467, 2.821, 7.534], [5.47, 8.047, 7.467], [5.261, 2.635, 6.958], [7.901, 3.81, 13.049], [9.355, 0.16, 6.724], [1.267, 4.969, 6.738], [10.402, 2.577, 6.648], [9.43, 6.233, 9.124], [3.481, 10.419, 5.939], [10.253, 1.352, 8.898], [1.732, 10.302, 9.719], [5.278, 6.372, 9.61], [2.72, 5.62, 6.417], [3.403, 0.639, 12.999], [9.476, 4.485, 11.044], [5.835, 1.694, 9.416], [5.81, 7.745, 11.857], [0.99, 2.552, 12.601], [7.583, 8.795, 6.139], [6.082, 9.27, 6.603], [5.601, 1.174, 10.959], [9.077, 6.264, 14.714], [9.004, 7.679, 9.613], [2.229, 6.995, 5.653], [9.999, 0.034, 11.21], [9.071, 9.065, 6.795], [2.196, 9.582, 5.368], [10.133, 2.214, 13.381], [1.453, 8.596, 7.693], [3.56, 4.339, 5.751], [7.45, 7.726, 9.976], [3.37, 10.364, 7.579], [9.922, 8.025, 10.884], [4.518, 7.212, 8.476], [3.714, 2.834, 6.438], [8.166, 9.071, 12.529], [3.339, 4.2, 15.612], [6.566, 9.111, 12.307], [8.377, 4.992, 12.106], [0.023, 6.582, 15.34], [0.511, 0.792, 10.201], [4.054, 0.896, 11.516], [3.457, 1.497, 5.508], [0.27, 9.881, 22.605], [3.775, 2.107, 22.813], [0.236, 1.157, 18.747], [7.302, 8.739, 18.918], [5.474, 3.52, 20.985], [7.273, 0.635, 24.194], [0.899, 9.243, 18.59], [7.269, 9.881, 22.607], [10.376, 4.053, 18.765], [3.544, 3.336, 18.516], [5.526, 7.786, 16.815], [5.521, 7.042, 24.625], [7.213, 4.63, 20.594], [3.773, 0.633, 24.192], [0.402, 10.247, 20.331], [7.419, 4.721, 17.246], [0.188, 5.408, 17.099], [2.021, 8.472, 23.089], [9.022, 3.225, 23.109], [9.02, 4.599, 24.578], [2.023, 1.785, 24.629], [2.112, 7.447, 19.241], [5.522, 8.472, 23.089], [9.12, 2.345, 19.178], [0.862, 0.17, 17.02], [7.2, 1.144, 16.649], [7.296, 10.282, 20.353], [3.627, 2.699, 20.332], [3.887, 9.963, 20.54], [7.271, 5.891, 24.204], [3.771, 5.892, 24.203], [5.578, 8.621, 20.894], [9.021, 7.041, 24.624], [5.52, 9.846, 24.556], [3.79, 8.87, 18.865], [2.019, 4.599, 24.578], [5.523, 3.224, 23.11], [5.449, 1.93, 16.749], [8.945, 5.892, 20.766], [1.924, 3.451, 20.989], [0.271, 5.891, 24.202], [1.429, 9.084, 15.628], [3.77, 4.632, 22.624], [0.272, 0.635, 24.192], [6.785, 6.176, 19.323], [0.414, 3.781, 16.014], [9.226, 8.805, 20.706], [0.27, 4.633, 22.623], [5.521, 4.6, 24.578], [7.272, 4.634, 22.623], [1.996, 8.838, 20.912], [0.272, 2.11, 22.814], [9.024, 9.844, 24.557], [2.02, 7.041, 24.623], [2.369, 1.242, 16.458], [3.772, 7.355, 22.808], [0.271, 7.355, 22.806], [9.022, 8.47, 23.09], [8.473, 4.904, 15.406], [7.648, 0.903, 18.605], [2.023, 3.224, 23.109], [9.023, 1.784, 24.631], [7.271, 7.354, 22.806], [7.274, 2.109, 22.815], [8.101, 7.537, 15.164], [2.556, 0.925, 20.302], [0.361, 4.983, 20.532], [5.524, 1.784, 24.632], [2.023, 9.846, 24.558], [1.924, 6.145, 20.666], [9.081, 0.806, 20.648], [3.767, 9.88, 22.604], [8.749, 7.306, 19.366], [3.863, 2.212, 15.649], [6.266, 2.157, 12.056], [6.417, 8.194, 15.301], [4.428, 0.981, 14.201], [5.5, 7.715, 18.938], [8.406, 2.858, 16.933], [5.438, 0.729, 20.375], [1.801, 8.272, 14.07], [6.989, 9.762, 16.092], [2.199, 1.691, 13.295], [5.929, 9.256, 13.814], [4.035, 6.352, 19.027], [4.277, 5.365, 14.161], [8.712, 6.214, 17.592], [3.763, 5.012, 17.553], [2.849, 9.561, 13.206], [2.062, 6.057, 17.464], [9.516, 2.672, 15.19], [3.071, 7.102, 14.664], [1.384, 6.868, 12.797], [0.174, 6.708, 18.985], [7.462, 1.969, 14.631], [9.74, 0.816, 16.079], [5.739, 6.662, 14.436], [5.579, 5.075, 16.802]]}, "structure_after_r2SCAN": {"cell_angstrom": [10.5, 10.5, 30.0], "elements": "Si O O O O Si O Si O O O O O O O O Si O O O O Si Si O Si Si Si Si O O O O O O O O O Si O O O Si Si O O O Si O Si Si Si Si O O Si O O O O O O O Si Si O O Si Si O Si O O O O O O O Hf O O O O O O Hf Hf Hf Hf Hf Hf Hf O O Hf Hf Hf Hf Hf Hf Hf Hf Hf Hf O O O O O Hf O O O Hf O O Hf O O O O O O O O O O O O O Hf O O Hf O O O O O Hf O O O O O Sn Sn O W O Sn O O W O O O O Sn O Sn O O Sn O O O O O O O", "tags": "00000110011001011111111110001000100000011011111001110100100101001111111022111212111212111222212111111221221221112122111222122212221122221112211211111111111111111111111111", "positions_angstrom": [[9.438, 1.567, 7.504], [3.667, 6.087, 7.664], [10.252, 8.343, 5.884], [7.912, 2.169, 7.657], [0.241, 3.894, 8.786], [9.724, 9.215, 11.983], [7.534, 3.859, 18.733], [0.986, 3.529, 7.412], [6.335, 0.138, 7.419], [7.073, 5.474, 11.262], [6.292, 10.24, 11.059], [3.45, 8.221, 9.187], [4.907, 9.695, 5.527], [1.117, 2.129, 10.964], [9.073, 8.654, 8.383], [1.415, 4.223, 12.63], [1.988, 5.59, 11.952], [5.451, 3.706, 13.939], [1.36, 5.621, 10.427], [9.055, 6.25, 12.922], [0.163, 9.018, 13.267], [6.377, 6.782, 10.664], [6.743, 2.898, 13.358], [3.611, 5.474, 12.186], [10.435, 5.102, 9.807], [6.342, 1.71, 7.774], [2.511, 9.424, 8.597], [1.383, 8.343, 6.087], [9.094, 3.717, 20.754], [2.467, 2.821, 7.534], [5.47, 8.047, 7.467], [5.261, 2.635, 6.958], [7.966, 3.904, 13.029], [9.355, 0.16, 6.724], [1.267, 4.969, 6.738], [10.402, 2.577, 6.648], [9.43, 6.233, 9.124], [3.481, 10.419, 5.939], [10.253, 1.352, 8.898], [1.748, 10.311, 9.714], [5.292, 6.354, 9.58], [2.72, 5.62, 6.417], [3.429, 0.685, 12.99], [9.532, 4.49, 11.01], [5.819, 1.733, 9.381], [5.806, 7.766, 11.796], [1.087, 2.645, 12.507], [7.583, 8.795, 6.139], [6.082, 9.27, 6.603], [5.617, 1.205, 10.915], [9.233, 6.469, 14.516], [9.02, 7.684, 9.608], [2.229, 6.995, 5.653], [10.047, 0.105, 11.225], [9.071, 9.065, 6.795], [2.196, 9.582, 5.368], [10.201, 2.362, 13.258], [1.453, 8.596, 7.693], [3.56, 4.339, 5.751], [7.467, 7.725, 9.97], [3.37, 10.364, 7.579], [9.96, 8.085, 10.84], [4.518, 7.212, 8.476], [3.714, 2.834, 6.438], [8.169, 9.122, 12.433], [3.439, 4.345, 15.458], [6.572, 9.144, 12.192], [8.424, 5.042, 12.03], [0.215, 6.813, 15.069], [0.551, 0.828, 10.187], [4.095, 0.945, 11.509], [3.457, 1.497, 5.508], [0.385, 10.225, 22.384], [3.89, 2.451, 22.592], [0.323, 1.381, 18.57], [7.406, 8.984, 18.718], [5.597, 3.839, 20.763], [7.388, 0.979, 23.973], [0.967, 9.463, 18.417], [7.384, 10.224, 22.386], [10.484, 4.296, 18.554], [3.683, 3.572, 18.287], [5.617, 7.934, 16.649], [5.636, 7.386, 24.404], [7.334, 4.918, 20.378], [3.888, 0.977, 23.971], [0.461, 10.495, 20.147], [7.53, 4.941, 17.064], [0.292, 5.577, 16.901], [2.136, 8.816, 22.868], [9.137, 3.569, 22.888], [9.135, 4.943, 24.358], [2.138, 2.129, 24.408], [2.21, 7.722, 19.024], [5.637, 8.816, 22.868], [9.232, 2.59, 19.007], [0.94, 0.354, 16.86], [7.342, 1.266, 16.47], [7.392, 10.558, 20.156], [3.754, 3.005, 20.132], [3.988, 10.27, 20.306], [7.386, 6.235, 23.983], [3.886, 6.236, 23.982], [5.696, 8.915, 20.672], [9.136, 7.384, 24.404], [5.635, 10.19, 24.335], [3.907, 9.139, 18.644], [2.134, 4.943, 24.357], [5.638, 3.567, 22.889], [5.567, 1.989, 16.645], [9.05, 6.206, 20.536], [2.043, 3.781, 20.752], [0.386, 6.235, 23.981], [1.5, 9.194, 15.577], [3.885, 4.975, 22.403], [0.388, 0.979, 23.972], [6.872, 6.414, 19.07], [0.567, 3.943, 15.839], [9.338, 9.087, 20.473], [0.386, 4.977, 22.402], [5.636, 4.944, 24.357], [7.387, 4.977, 22.402], [2.116, 9.156, 20.694], [0.387, 2.454, 22.593], [9.14, 10.188, 24.336], [2.135, 7.385, 24.402], [2.466, 1.407, 16.366], [3.887, 7.699, 22.587], [0.386, 7.698, 22.585], [9.137, 8.814, 22.869], [8.729, 5.108, 15.28], [7.797, 1.131, 18.426], [2.139, 3.568, 22.888], [9.138, 2.128, 24.41], [7.386, 7.698, 22.586], [7.389, 2.453, 22.594], [8.227, 7.694, 14.974], [2.716, 1.25, 20.062], [0.471, 5.271, 20.323], [5.64, 2.128, 24.411], [2.138, 10.19, 24.337], [2.006, 6.473, 20.479], [9.169, 1.103, 20.503], [3.882, 10.224, 22.384], [8.874, 7.582, 19.115], [3.979, 2.363, 15.586], [6.371, 2.179, 11.961], [6.522, 8.32, 15.144], [4.46, 1.051, 14.176], [5.599, 7.971, 18.759], [8.478, 3.066, 16.734], [5.565, 1.018, 20.177], [1.8, 8.297, 14.041], [7.135, 9.868, 15.92], [2.244, 1.766, 13.244], [5.932, 9.36, 13.69], [4.125, 6.611, 18.804], [4.388, 5.478, 14.01], [8.832, 6.45, 17.381], [3.865, 5.26, 17.341], [2.833, 9.629, 13.176], [2.147, 6.262, 17.265], [9.623, 2.855, 15.054], [3.142, 7.173, 14.584], [1.502, 6.963, 12.651], [0.287, 6.954, 18.743], [7.529, 2.027, 14.501], [9.803, 0.992, 15.929], [5.876, 6.746, 14.3], [5.684, 5.206, 16.594]]}, "run_times": ["melt and quench of 2 cells with the learned potential PET-MAD, 64 runs (170 atoms): 2,104 to 5,144 s each on 4 vCPUs (AMD EPYC, Intel Xeon).", "r²SCAN relaxation, 128 runs (170 atoms): 124 to 938 s each on 16 vCPUs (AMD EPYC, Intel Xeon).", "HSE06 single point, 3 runs (170 atoms): 432 to 1,078 s each on 16 vCPUs (AMD EPYC, Intel Xeon)."]}